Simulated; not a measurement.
{"series": "Knocking atoms off bare Ge(100), with buckled dimers (p(2×2)), then modified (added Cl: 8 in the cell, or 6.3 per nm²), along the normal", "what_changes": "the kicked atoms", "about": "These values are gathered from the members' own records, and the series may have further members that aren't given here. A pair of members is compared in the methods that have both. The methods disagree on it if two put it in opposite orders, each by more than any stated margin, and it's otherwise too close to tell if one is within that margin. Signs are counted likewise. A percentage is null where the mean size is within the margin. Agreement between methods doesn't show that they're right.", "quantities": [{"quantity": "the least kick that takes it off, in eV", "methods_and_checks": ["Molecular dynamics in r²SCAN in VASP, on few k-points, with each threshold found to within 3%. Where surfaces are compared, each has one site, chosen for its few bonds to the host, and beside a foreign atom if any is. It needn't be the easiest site. A group's atoms all get the same velocity, and the threshold for a recoil of just one of them could be quite different. A sample was searched again in other functionals. Three thresholds in r²SCAN were checked against electron-beam damage. A threshold's largest part is the energy to free an atom, which was checked by 24 elements' cohesive energies, without zero-point or spin–orbit terms. In r²SCAN those are a mean of 0.36 eV (6%) off, and the differences between elements 0.51 eV (25%), of which 94% have the right sign. The three thresholds meet the marks that were set beforehand, but those differences miss theirs, of 20%, so a comparison between elemental solids is rough."], "members": [{"member": "Cl from atom 72, with 1 bond to Ge", "r²SCAN": 3.92}, {"member": "GeCl from atom 66, with 3 bonds to Ge", "r²SCAN": 6.34}]}, {"quantity": "the frozen removal energy, in eV", "methods_and_checks": ["In VASP, on few k-points. The energy to take the kicked atoms far away with every atom frozen, theirs and the slab's, as single points on the r²SCAN structure. The slab and the free atoms are each neutral, and each the lowest that a few starting spins led to. The other methods start from r²SCAN's electronic states, and only rVV10 has long-range dispersion. Nothing relaxes, so it's more than a desorption energy. It can't be measured."], "members": [{"member": "Cl from atom 72, with 1 bond to Ge", "r²SCAN": 3.52, "r²SCAN+rVV10": 3.63, "PBEsol": 3.77, "RPBE": 3.24, "HSE06": 3.5}, {"member": "GeCl from atom 66, with 3 bonds to Ge", "r²SCAN": 4.82, "r²SCAN+rVV10": 5.09, "PBEsol": 4.69, "RPBE": 3.73, "HSE06": 4.87}], "agreement": {"margin": 0.1, "all methods": {"on_each_member's_sign": {"agree": 2, "disagree": 0}, "on_each_pair's_order": {"agree": 1, "disagree": 0}}, "r²SCAN+rVV10 against r²SCAN": {"on_each_member's_sign": {"agree": 2, "disagree": 0}, "on_each_pair's_order": {"agree": 1, "disagree": 0}, "mean_difference": 0.19, "mean_absolute_difference_as_percent_of_the_mean_size": 4.6, "mean_absolute_difference_in_changes_between_members_as_percent_of_their_mean_size": 12.3}, "PBEsol against r²SCAN": {"on_each_member's_sign": {"agree": 2, "disagree": 0}, "on_each_pair's_order": {"agree": 1, "disagree": 0}, "mean_difference": 0.06, "mean_absolute_difference_as_percent_of_the_mean_size": 4.6, "mean_absolute_difference_in_changes_between_members_as_percent_of_their_mean_size": 29.2}, "RPBE against r²SCAN": {"on_each_member's_sign": {"agree": 2, "disagree": 0}, "on_each_pair's_order": {"agree": 1, "disagree": 0}, "mean_difference": -0.685, "mean_absolute_difference_as_percent_of_the_mean_size": 16.4, "mean_absolute_difference_in_changes_between_members_as_percent_of_their_mean_size": 62.3}, "HSE06 against r²SCAN": {"on_each_member's_sign": {"agree": 2, "disagree": 0}, "on_each_pair's_order": {"agree": 1, "disagree": 0}, "mean_difference": 0.015, "mean_absolute_difference_as_percent_of_the_mean_size": 0.8, "mean_absolute_difference_in_changes_between_members_as_percent_of_their_mean_size": 5.4}}}]}